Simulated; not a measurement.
{"formula": "Ca5Au4Ge", "space_group": "P4/mmm", "property": "optical response and colour of a metal", "method": {"name": "r²SCAN", "program": "dft", "known_error": "In our tests on 21 metals, its reflectance near 633 nm missed the measured one by 4 percentage points in the median, but by 19 to 28 in copper, TiN and AuAl₂, and in an earlier test by 38 in VN."}, "notes": ["The spectrum is that of independent particles, without local fields or spin–orbit coupling. The free electrons' damping isn't calculated, but taken as 0.1 eV. The transitions between bands are smeared by 0.1 eV, and their lifetimes, which would smooth peaks and dips, are left out.", "A reflectance is a flat surface's at normal incidence, and the colour is that of its mirror reflection in daylight. They and ε are means over polarisations. The film is free-standing and has that mean ε, and the sunlight is AM1.5G. The sphere is far smaller than the wavelength, and a value for a range is a mean over photon energy. The dip is the lowest clear local minimum from 390 to 750 nm, and its place is only rough.", "r²SCAN puts the filled d bands of Au too high, so any transitions from them begin too low, in a true metal by some tenths of an eV.", "The lowest plasmon is taken as the first energy at which ε₁ rises through zero with an ε₂ under 2, or under 5 if that zero is sharp. The strongest peak of energy loss can lie far higher. Over 8 eV ε₁ often grazes zero, so the plasmon can be many eV wide, and another zero could have counted. Its energy hasn't been tested against measurement."], "values": {"unscreened_plasma_energy_of_free_electrons_eV": 5.66, "least_unscreened_plasma_energy_over_polarisations_eV": 3.93, "polarisation_of_plasmon_and_onset": "across c", "lowest_plasmon_eV": 11.02, "interband_onset_eV": null, "reflectance_percent": {"450 nm": 44, "550 nm": 47, "633 nm": 76, "650 nm": 78}, "permittivity_at_633_nm": {"ε1": -8.4, "ε2": 4.1}, "dip_in_reflectance": {"wavelength_nm": 410, "reflectance_percent": 37}, "interband_ε2": {"0.5 eV": 59, "0.75 eV": 19, "1 eV": 15, "1.25 eV": 16, "1.5 eV": 10, "2 eV": 3.5, "3 eV": 5.8, "5 eV": 4.9}, "plasmonic_quality_−ε1/ε2_at_633_nm": 2.0, "colour_CIELAB": {"L*": 78, "a*": 18, "b*": 11, "C*": 21}, "sunlight_absorbed_by_an_opaque_piece_percent": 29, "daylight_through_a_10_nm_film_percent": 59, "width_of_hyperbolic_range_eV": 0.0, "absorption_of_a_small_sphere_in_water_um2_per_um3": {"400 to 700 nm": 39, "700 to 1350 nm": 3.6}, "mean_interband_ε2_from_800_to_2500_nm": 19}, "structure": {"cell": {"a": 3.589, "c": 18.248}, "sites": [["Ca", "1a", 0, 0, 0], ["Ca", "2g", 0, 0, 0.199], ["Ca", "2g", 0, 0, 0.3991], ["Au", "2h", 0.5, 0.5, 0.0983], ["Au", "2h", 0.5, 0.5, 0.2974], ["Ge", "1d", 0.5, 0.5, 0.5]], "relaxed_in": "r²SCAN", "starting_structure": "a guess, made by putting other elements into a known structure and scaling its cell"}, "ground_state": {"method": "r²SCAN", "program": "dft", "energy_above_hull_meV_per_atom": 58, "magnetic_order": "none"}, "notes_on_the_results": {"notes": ["The free electrons' plasma energy is 5.66 eV (6.3 across c and 3.9 along c). The plasmon is given for light polarised across c, where the crystal conducts best. That polarisation's ε₁ first rises through zero at 4.33 eV, but with an ε₂ of 3.9 that is too damped to count as a plasmon. With such a loss a zero counts only if its width is under a fifth of its energy, and this one's width is 1.97 eV. The lowest zero that is sharp, or has little loss, is the plasmon at 11.02 eV.", "Up to 8 eV, the mean ε₂ of the transitions between bands has local peaks of 7.0 at 2.6 eV, 4.9 at 5.0 eV and 4.8 at 7.4 eV. For light polarised across c, the ε₂ of the transitions between bands is already over 1 at 0.3 eV, the lowest energy that is looked at, so no onset is given. A clear window, in which it stays under 1 just above the plasmon, is looked for only where the plasmon lies under 5 eV.", "At 633 nm, depending on the polarisation, it reflects 73% across c and 81% along c, a contrast of 8 points.", "Between 0.5 and 5 eV, a small sphere of it in water absorbs with its most prominent peak at 3.81 eV, where its cross-section for each volume is 80 μm² per μm³ and ε is −2.9 + 3.2i for the polarisation that absorbs most. The sphere's plasmon needs ε₁ near −3.5 and a small ε₂.", "From 5.33 eV to 6.01 eV, ε₁ is negative for one polarisation and positive for another, and that is the widest of several such stretches. But to count as hyperbolic it has to be larger in size than ε₂ in both, and no such range is 0.05 eV wide. Within that stretch it comes nearest at 5.91 eV, where ε is −0.26 + 4.0i across c and 0.31 + 4.7i along c."]}, "run_times": {"this_property": ["r²SCAN single point with independent-particle optics (10 atoms, 288 k-points, 164 bands, k·p interpolation between the k-points): 2.2 min on 4 vCPUs (AMD EPYC)."]}}